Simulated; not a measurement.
{"formula": "Rb2Sb2Se3S", "space_group": "P1", "property": "relaxed structure and formation energy", "method": {"name": "r²SCAN+rVV10", "program": "dft"}, "notes": ["A learned potential took the relaxation's first steps, and DFT finished it. No distortion of lower symmetry was looked for, except any that an order of spins or orbitals brings, so the crystal may be unstable against one.", "The values with spin–orbit coupling rest on a further run, with no atom moved. All the others leave it out.", "The hull is built from a list of measured and predicted phases of these elements, in the same method. Most of those were relaxed by a learned potential and then loosely by DFT, which in a few left the potential's cell as it was.", "A label such as Rb1 counts that element's sites, in the structure's order.", "The formation energy is relative to bcc Rb, rhombohedral Sb, trigonal Se and orthorhombic S₈.", "Our list of phases has no other structure of this formula, so none was compared.", "The gap in r²SCAN+rVV10 is typically 20 to 30% too narrow, by our tests."], "values": {"formation_energy_eV_per_atom": -0.812, "energy_above_hull_meV_per_atom": 21, "cohesive_energy_eV_per_atom": 3.12, "band_gap_eV": 1.68, "gap_is_direct": false, "least_direct_gap_eV": 1.75, "density_g_per_cm3": 4.13, "volume_Å3_per_atom": 34.35, "magnetic_order": "none", "formation_energy_with_spin_orbit_eV_per_atom": -0.807, "band_gap_with_spin_orbit_eV": 1.63, "least_direct_gap_with_spin_orbit_eV": 1.68, "dimensions_of_bonding": 3, "is_polar": true, "nearest_neighbours_Å": {"Sb–S": 2.42, "Sb–Se": 2.57, "Rb–Se": 3.35, "Rb–S": 3.36}, "neighbours": {"Rb1": "2 S at 3.36 and 3.38 Å and 4 Se at 3.42 to 3.45 Å", "Rb2": "5 Se at 3.35 to 3.61 Å and 1 S at 3.38 Å", "Sb1": "1 S at 2.42 Å and 3 Se (1 at 2.59, 1 at 2.88 and 1 at 2.89 Å) [SbSSe₃, with angles of 86 to 175°]", "Sb2": "3 Se (2 at 2.57 and 1 at 2.85 Å) and 1 S at 2.84 Å [SbSe₃S, all to one side, with angles of 85 to 173°]", "Se1 and Se3": "2 Sb at 2.57 to 2.88 Å (93° apart) and 3 Rb at 3.41 to 3.61 Å", "Se2": "2 Sb at 2.57 and 2.89 Å (92° apart) and 3 Rb (1 at 3.35, 1 at 3.36 and 1 at 3.43 Å)", "S": "2 Sb at 2.42 and 2.84 Å (97° apart) and 3 Rb (1 at 3.36 and 2 at 3.38 Å)"}, "shortest_distances_of_other_pairs_Å": {"Sb–Sb": 3.94}, "lowest_mixture_of_other_formulas": [{"formula": "RbSbSe2", "space_group": "P-1", "share_of_atoms": 0.75, "formation_energy_eV_per_atom": -0.819, "structure_is_from": "the Materials Project"}, {"formula": "RbSbS2", "space_group": "P-1", "share_of_atoms": 0.25, "formation_energy_eV_per_atom": -0.873, "structure_is_from": "the Materials Project"}], "energy_above_that_mixture_meV_per_atom": 21}, "structure": {"cell": {"a": 6.63, "b": 6.794, "c": 7.117, "alpha": 113.72, "beta": 106.92, "gamma": 93.58}, "sites": [["Rb", "1a", 0, 0, 0], ["Rb", "1a", 0.3137, 0.7146, 0.4805], ["Sb", "1a", 0.5668, 0.44, 0.9929], ["Sb", "1a", 0.7319, 0.2567, 0.4662], ["Se", "1a", 0.3674, 0.2346, 0.5242], ["Se", "1a", 0.8017, 0.6285, 0.4579], ["Se", "1a", 0.9313, 0.4637, 0.9297], ["S", "1a", 0.5105, 0.0928, 0.0101]], "relaxed_in": "r²SCAN+rVV10", "before_relaxation": {"source": "a calculated one from the Open Quantum Materials Database", "space_group": "P1", "cell": {"a": 6.871, "b": 7.029, "c": 7.232, "alpha": 110.49, "beta": 109.38, "gamma": 95.54}, "sites": [["Rb", "1a", 0, 0, 0], ["Rb", "1a", 0.3077, 0.7025, 0.5157], ["Sb", "1a", 0.5656, 0.4201, 0.9998], ["Sb", "1a", 0.7282, 0.2645, 0.4922], ["Se", "1a", 0.3665, 0.2115, 0.5297], ["Se", "1a", 0.7815, 0.6225, 0.464], ["Se", "1a", 0.9271, 0.4741, 0.9579], ["S", "1a", 0.5251, 0.0882, 0.0386]]}}, "notes_on_the_results": {"notes": ["Through its 3 Se and 1 S, each Sb shares edges with 2 Sb. That count leaves out Rb.", "No moments survive from a start with parallel spins.", "The band gap is indirect, from the zone-boundary point k = (0.5, −0.5, 0) to a point near k = (0.47, −0.54, 0.28). At their nearest, the two edges' k-points lie 0.26 Å⁻¹ apart. The least direct gap lies at a point near k = (0.48, −0.52, 0.17). Here k is in the reciprocal axes of the conventional cell."], "on_the_method": {"known_error": "On compounds with a large volume per atom in our tests, it missed measured formation enthalpies by 0.06 eV per atom and volumes by 1.7% on average. Its competing phases and elements may have used any of our builds. Put on one zero, their energies agreed within 0.13 meV per atom in nine of ten, but about one magnetic run in fifty ended in another state."}}, "run_times": {"relaxation_and_ground_state": ["The learned potential PET-MAD, first guess at the structure, which DFT may not use (8 atoms): 11 s on 4 vCPUs (Intel Xeon).", "r²SCAN+rVV10 single point, 2 runs (8 atoms): 8 s (3×3×3 k-mesh) and 18 s (36 k-points, spin-polarised) on 4 vCPUs (Intel Xeon).", "r²SCAN+rVV10 single point (8 atoms, 150 k-points): 18 s on 16 vCPUs (Intel Xeon).", "r²SCAN+rVV10 relaxation, 2 runs (8 atoms, 36 k-points): 6 s (2 steps) and 20 s (13 steps) on 16 vCPUs (Intel Xeon).", "r²SCAN+rVV10 single point with band energies, 2 runs (8 atoms, 36 k-points): 9 s (bands at 66 k-points) and 21 s (bands at 155 k-points) on 16 vCPUs (Intel Xeon).", "r²SCAN+rVV10 single point with band energies, 2 runs (8 atoms, 36 k-points): 12 s (bands at 15 k-points) and 18 s (bands at 45 k-points) on 4 vCPUs (Intel Xeon).", "r²SCAN+rVV10+SOC single point with band energies (8 atoms, 3×3×3 k-mesh, bands at 14 k-points): 17 s on 16 vCPUs (Intel Xeon).", "Together these used 29 vCPU-minutes."]}}